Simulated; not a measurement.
{"formula": "BaAs", "space_group": "C2/m", "property": "spin–orbit splittings at the band edges", "method": {"name": "r²SCAN with spin–orbit coupling", "program": "dft", "known_error": "In our tests on 11 semiconductors with no atom heavier than tellurium, r²SCAN's split-off energies were typically 5% under the measured ones (in Carrier and Wei, arXiv:cond-mat/0403409), while its gaps are usually too narrow, and its spin splittings have had only one test against measurement (Sakano et al., arXiv:1205.3005)."}, "notes": ["The bands, and so the gap, were made self-consistent with spin–orbit coupling, with no atom moved.", "The crystal has an inversion, which with time reversal keeps every level twofold, so no band's spins are split.", "Coordinates of k are in the reciprocal axes of the conventional cell."], "caution": "The crystal's structure or ground state is in some doubt; see the notes after the results.", "values": {"r²SCAN_gap_without_the_coupling_eV": 0.2, "r²SCAN_gap_with_the_coupling_eV": 0.2, "valence_top_at": "zone-boundary point k = (1, 0, 0)", "conduction_bottom_at": "near k = (0.58, 0, 0.25)", "valence_spin_splitting_meV": 0, "valence_spin_splitting_coefficient_α_eV_Å": 0, "conduction_spin_splitting_meV": 0, "conduction_spin_splitting_coefficient_α_eV_Å": 0}, "structure": {"cell": {"a": 11.557, "b": 4.567, "c": 5.058, "beta": 99.04}, "sites": [["Ba", "4i", 0.1262, 0, 0.2301], ["As", "4i", 0.4115, 0, 0.3236]], "relaxed_in": "r²SCAN+rVV10", "starting_structure": "a calculated one from the Alexandria database"}, "ground_state": {"method": "r²SCAN+rVV10", "program": "dft", "energy_above_hull_meV_per_atom": 38, "magnetic_order": "none"}, "notes_on_the_results": {"notes": ["Without the coupling, neither edge is a threefold level that lies clear of the other bands, so no split-off energy is given.", "The remaining notes are on the crystal's structure and ground state.", "Another structure of this formula, one built by analogy with a form of SrAs, in space group P-62m, lies 37 meV per atom below the crystal.", "In r²SCAN+rVV10, a gap as narrow as this crystal's is often half the real one, or less."]}, "run_times": {"this_property": ["r²SCAN single point, 2 runs (4 atoms): 7 s (72 k-points) and 15 s (320 k-points) on 4 vCPUs (Intel Xeon).", "r²SCAN single point with band energies, 3 runs (4 atoms, 192 k-points): from 12 s (bands at 22 k-points) to 20 s (bands at 259 k-points) on 4 vCPUs (Intel Xeon), summing to 50 s.", "r²SCAN+SOC single point with band energies (4 atoms, 120 k-points, with a search for the band edges over many further k-points): 5 s on 16 vCPUs (AMD EPYC).", "Together these used 6.1 vCPU-minutes."]}}